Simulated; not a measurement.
{"formula": "Fe2AlSi", "space_group": "Fm-3m", "property": "relaxed structure and formation energy", "method": {"name": "r²SCAN", "program": "dft", "known_error": "On magnetic metals in our tests, it missed measured formation enthalpies by 0.08 eV per atom and volumes by 2% on average. Its competing phases and elements may have used any of our builds. Put on one zero, their energies agreed within 0.13 meV per atom in nine of ten, but about one magnetic run in fifty ended in another state."}, "notes": ["A learned potential took the relaxation's first steps, and DFT finished it. No distortion of lower symmetry was looked for, except any that an order of spins or orbitals brings, so the crystal may be unstable against one.", "The hull is built from a list of measured and predicted phases of these elements, in the same method. Most of those were relaxed by a learned potential and then loosely by DFT, which in a few left the potential's cell as it was.", "In our tests the cohesive energies of 22 transition metals missed by 0.4 eV per atom on average, and a compound carries its elements' errors in proportion.", "The states at the Fermi level are averaged over about 0.1 eV.", "The formation energy is relative to ferromagnetic bcc Fe, fcc Al and diamond Si.", "The relaxed crystal is itself among the listed phases, one from the Materials Project.", "r²SCAN puts the magnetic metals Cr, Fe and Co too low in energy beside many of their compounds, so one that has been made can seem unstable, most of all where that element is among its competing phases. In our tests, the formation energies of CoSb, Co₂P, Zr₂Co, HfCo₂, FeGe, FeSi and Cr₃Si lay about 0.1 to 0.2 eV per atom above measured ones, but those of Pt's alloys with Cr or Fe (CrPt₃, FePt, FePt₃ and Fe₃Pt) lay about as far below."], "caution": "Some of these results are doubtful; see the notes after them.", "structure": {"cell": {"a": 5.55}, "sites": [["Fe", "8c", 0.25, 0.25, 0.25], ["Al", "4a", 0, 0, 0], ["Si", "4b", 0.5, 0.5, 0.5]], "relaxed_in": "r²SCAN", "before_relaxation": {"source": "a calculated one from the Alexandria database", "space_group": "Fm-3m", "cell": {"a": 5.601}, "sites": [["Fe", "8c", 0.25, 0.25, 0.25], ["Al", "4a", 0, 0, 0], ["Si", "4b", 0.5, 0.5, 0.5]]}}, "values": {"formation_energy_eV_per_atom": -0.246, "energy_above_hull_meV_per_atom": 33, "cohesive_energy_eV_per_atom": 4.64, "band_gap_eV": 0.0, "states_at_fermi_level_per_eV_per_atom": 0.63, "unenhanced_sommerfeld_coefficient_mJ_per_K2_per_mol_of_atoms": 1.49, "density_g_per_cm3": 6.48, "volume_Å3_per_atom": 10.68, "magnetic_order": "ferromagnetic", "kind_of_order_is_decided_in_this_method": false, "net_moment_μB_per_formula_unit": 0.36, "dimensions_of_bonding": 3, "is_polar": false, "nearest_neighbours_Å": {"Fe–Al": 2.4, "Fe–Si": 2.4}, "neighbours": {"Fe": "4 Al at 2.40 Å, 4 Si at 2.40 Å and 6 Fe at 2.77 Å", "Al": "8 Fe at 2.40 Å and 6 Si at 2.77 Å", "Si": "8 Fe at 2.40 Å and 6 Al at 2.77 Å"}, "shortest_distances_of_other_pairs_Å": {"Al–Al": 3.92, "Si–Si": 3.92}, "lowest_mixture_of_other_formulas": [{"formula": "Fe6AlSi5", "space_group": "Immm", "share_of_atoms": 0.6, "formation_energy_eV_per_atom": -0.302, "structure_is_by_analogy": true}, {"formula": "Fe3Al4", "space_group": "C2/m", "share_of_atoms": 0.28, "formation_energy_eV_per_atom": -0.251, "structure_is_by_analogy": true}, {"formula": "Fe2Al", "space_group": "P-3m1", "share_of_atoms": 0.12, "formation_energy_eV_per_atom": -0.227, "structure_is_from": "Alexandria"}], "energy_above_that_mixture_meV_per_atom": 33}, "notes_on_the_results": {"notes": ["Another structure of this formula, one from OQMD in space group Pm-3m, lies 4 meV per atom below the crystal, which counts as a tie, and has nearly the same volume.", "The magnetic order is undecided, since the lowest states are too close to rank with confidence. DFT often gives a metal weak moments that the real one lacks, so this one's may not be real."]}, "run_times": {"relaxation_and_ground_state": ["The learned potential PET-OMat, first guess at the structure, which DFT may not use (4 atoms): 14 s on 4 vCPUs (Intel Xeon).", "r²SCAN single point, 12 runs: from 5 s (4 atoms, 1,024 k-points, light settings) to 14 s (8 atoms, 512 k-points, spin-polarised, light settings) on 4 vCPUs (AMD EPYC), summing to 1.8 min.", "r²SCAN relaxation, 6 runs (4 atoms): from 7 s (1,024 k-points, 4 steps) to 15 s (17×17×17 k-mesh, 5 steps) on 4 vCPUs (AMD EPYC), summing to 76 s.", "r²SCAN relaxation, 4 runs (spin-polarised): from 8 s (4 atoms, 17×17×17 k-mesh, 4 steps) to 11 s (8 atoms, 500 k-points, 7 steps) on 16 vCPUs (AMD EPYC), summing to 37 s.", "r²SCAN single point (8 atoms, 512 k-points, spin-polarised, light settings): 11 s on 4 vCPUs (AMD EPYC).", "r²SCAN single point with band energies (4 atoms, 17×17×17 k-mesh, bands at 177 k-points, spin-polarised): 17 s on 4 vCPUs (AMD EPYC).", "Together these used 25 vCPU-minutes."]}}